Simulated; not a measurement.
{"formula": "Ga2Te2S", "space_group": "Cc", "property": "spin–orbit splittings at the band edges", "method": {"name": "r²SCAN with spin–orbit coupling", "program": "dft", "known_error": "In our tests on 11 semiconductors with no atom heavier than tellurium, r²SCAN's split-off energies were typically 5% under the measured ones (in Carrier and Wei, arXiv:cond-mat/0403409), while its gaps are usually too narrow, and its spin splittings have had only one test against measurement (Sakano et al., arXiv:1205.3005)."}, "notes": ["The bands, and so the gap, were made self-consistent with spin–orbit coupling, with no atom moved.", "Coordinates of k are in the reciprocal axes of the conventional cell.", "The remaining notes are on the crystal's structure and ground state.", "Without spin–orbit coupling, a narrow gap in r²SCAN+rVV10 of a compound of Sb, Te, Hg or Tl can be too wide as well as too narrow."], "values": {"r²SCAN_gap_without_the_coupling_eV": 0.71, "r²SCAN_gap_with_the_coupling_eV": 0.64, "valence_top_at": "near k = (0.01, 0.05, 0)", "conduction_bottom_at": "near k = (0.02, 0.6, 0)", "valence_spin_splitting_meV": 38, "valence_spin_splitting_coefficient_α_eV_Å": 0.86, "conduction_spin_splitting_meV": 140}, "structure": {"cell": {"a": 12.154, "b": 6.879, "c": 7.505, "beta": 119.36}, "sites": [["Ga", "4a", 0, 0.0783, 0], ["Ga", "4a", 0.1486, 0.4117, 0.468], ["Te", "4a", 0.2884, 0.373, 0.8697], ["Te", "4a", 0.4371, 0.086, 0.3419], ["S", "4a", 0.1157, 0.0832, 0.3632]], "relaxed_in": "r²SCAN+rVV10", "starting_structure": "a calculated one from the Open Quantum Materials Database"}, "ground_state": {"method": "r²SCAN+rVV10", "program": "dft", "energy_above_hull_meV_per_atom": 67, "magnetic_order": "none"}, "notes_on_the_results": {"notes": ["Without the coupling, neither edge is a threefold level that lies clear of the other bands, so no split-off energy is given.", "Spins at the valence edge: the band's two branches lie 38 meV apart. The edge lies 0.048 Å⁻¹ from Γ, where time reversal makes them meet, and 9.7 meV higher than the band there. Near Γ they part by 2αk, with a linear coefficient α of 0.86 eV Å roughly along [0 0 1], 0.45 along [0 1 0], and next to nothing at right angles to both. The edge's offset is partly in a direction with less splitting, and parts the levels only as 0.025 Å⁻¹ would at the largest α. The spins circle round the point at right angles to k, in Rashba's pattern. Their component along any one axis makes up at most 80% of their squared length, with each direction of k weighted by its splitting squared. Rashba's pattern makes up 88% of the spins' squared length, with the same weights.", "Spins at the conduction edge: the band's two branches lie 136 meV apart, with their spins roughly along [1 0 1]. The edge is a valley away from the k-points at which time reversal makes them meet, so it has no linear coefficient. Of such points the band comes nearest to the edge at Γ, 18 meV higher, near which its branches part by 2αk, with α of 1.09 eV Å roughly along [0 0 1], 0.49 along [0 1 0], and next to nothing at right angles to both.", "The remaining notes are on the crystal's structure and ground state.", "Another structure of this formula, one from OQMD in space group Cc too but with its atoms arranged differently, lies 35 meV per atom below the crystal."]}, "run_times": {"this_property": ["r²SCAN single point, 2 runs (10 atoms): 9 s (36 k-points) and 42 s (144 k-points) on 4 vCPUs (Intel Xeon).", "r²SCAN single point with band energies (10 atoms, 100 k-points, bands at 139 k-points): 24 s on 16 vCPUs (Intel Xeon).", "r²SCAN single point with band energies (10 atoms, 100 k-points, bands at 14 k-points): 40 s on 4 vCPUs (Intel Xeon).", "r²SCAN+SOC single point with band energies (10 atoms, 60 k-points, with a search for the band edges over many further k-points): 1.7 min on 16 vCPUs (Intel Xeon).", "Together these used 40 vCPU-minutes."]}}